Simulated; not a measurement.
{"material": "amorphous Al₀.₅Si₀.₅O₁.₂₇N₀.₃₂ on GaN", "family": "amorphous insulators on GaN and silicon carbide", "design": {"channel": "GaN", "host": "Al", "guest": "Si", "share": 0.5, "nitrogen": 0.2}, "what": "one cell of amorphous Al₀.₅Si₀.₅O₁.₂₇N₀.₃₂", "formula": "Al24N16O60Si24", "method": "Quenched from the melt with the learned potential PET-MAD, which also gave the vibrations, and relaxed with its cell in r²SCAN (our DFT code). The gap with vibrations is from one snapshot, so its difference from the gap at rest is noisy. A gap is at Γ. It passes over one filled level for every 20 anions, and up to as many empty ones that are spread over fewer than ten atoms. The optical permittivity is from r²SCAN in VASP.", "check_against_measurements": {"summary": "Barriers for holes were compared with 18 photoemission values from three groups, mostly of simple oxides on GaN. A change of insulator within one group's values was 0.63 eV off, against 1.03 eV for predicting no change, but among the metal oxides alone it was hardly better than predicting no change. Barriers for electrons failed the same check (1.6 eV off, no better than no change), and oxynitrides, the interface's own dipole and the other properties are unchecked.", "properties": {"barrier for holes": {"bar": "missed, with an error in a change of 0.63 eV, where 0.5 was allowed and predicting no change gives 1.03", "least_change_taken_as_resolved": "0.65 eV"}}, "failed": {"barrier for electrons": "an error in a change of 1.63 eV, against a bar of 0.50 and 1.60 for predicting no change"}}, "known_limit": "Against 12 measured cases on GaN and SiC, ten of this method's conduction edges were within about 0.8 eV, as often high as low. MgO's was about 3 eV too low, and that of an oxide of Al and Ti 1.5 eV too high. So a change in the barrier for electrons between insulators was no better than predicting none.", "caveats": ["By our own rule, a cell is partly crystallised if its cations' strongest Bragg peak is over half a perfect crystal's. Glassy ones have 0.15 to 0.4 of it, and some lie between.", "The hybrid's gaps of these glasses can miss those of real films by about 2 eV either way. Silica's is 9.9 eV against a measured 8.9 (Afanas'ev and Stesmans, 2000), and MgO's barriers on GaN are 2.3 eV for holes and 0.1 for electrons, against a measured 1.2 and 2.8 (Supardan and colleagues, 2019)."], "quench_ps": 13.8, "partly_crystallised": false, "density_g_cm3": 2.552, "optical_permittivity_zz": 2.686, "gap_ev": {"r2scan": 3.726, "hse06": 4.667, "dielectric_dependent_pbe0": 6.54, "dielectric_dependent_pbe0_with_vibrations": 6.235}, "cations": {"Al": {"anions_around": 4.125, "median_bond_angstrom": 1.811}, "Si": {"anions_around": 3.917, "median_bond_angstrom": 1.643}}, "largest_force_left_ev_angstrom": 0.037, "structure_from_learned_potential": {"lattice_angstrom": [[11.796, 0.0, 0.0], [0.0, 11.796, 0.0], [0.0, 0.0, 11.796]], "sites_fractional": [["O", 0.4593, 0.8343, 0.3514], ["O", 0.2874, 0.6723, 0.2681], ["O", 0.5107, 0.3202, 0.7855], ["N", 0.5687, 0.9991, 0.1221], ["Al", 0.4828, 0.39, 0.4273], ["O", 0.7578, 0.2573, 0.7918], ["Al", 0.1058, 0.3994, 0.7545], ["O", 0.9678, 0.9706, 0.6223], ["Al", 0.9752, 0.2445, 0.1757], ["O", 0.3456, 0.4612, 0.4714], ["O", 0.5774, 0.2681, 0.4043], ["O", 0.9097, 0.7779, 0.5234], ["Si", 0.5607, 0.1268, 0.072], ["N", 0.1648, 0.114, 0.613], ["Al", 0.9822, 0.8316, 0.6597], ["O", 0.3811, 0.8606, 0.1141], ["Al", 0.7645, 0.3254, 0.0428], ["Al", 0.8533, 0.2947, 0.6866], ["Al", 0.273, 0.1949, 0.6899], ["Al", 0.1453, 0.4109, 0.041], ["Si", 0.3656, 0.6895, 0.7684], ["O", 0.9749, 0.9528, 0.9889], ["Si", 0.8372, 0.4306, 0.452], ["Si", 0.8325, 0.0692, 0.2947], ["O", 0.1596, 0.0732, 0.3888], ["Al", 0.2463, 0.3737, 0.4031], ["Si", 0.7203, 0.1496, 0.8644], ["O", 0.5473, 0.7518, 0.0053], ["Al", 0.2917, 0.5385, 0.587], ["O", 0.1453, 0.2551, 0.7672], ["O", 0.3663, 0.2896, 0.3611], ["Si", 0.354, 0.1649, 0.3039], ["O", 0.7775, 0.6632, 0.664], ["N", 0.8939, 0.8145, 0.7859], ["O", 0.5346, 0.2099, 0.1904], ["O", 0.1459, 0.2831, 0.4534], ["Si", 0.9302, 0.8459, 0.3942], ["Al", 0.2461, 0.8049, 0.5885], ["O", 0.0603, 0.1362, 0.103], ["O", 0.4159, 0.9352, 0.8807], ["O", 0.5243, 0.4516, 0.2865], ["O", 0.0963, 0.0365, 0.8218], ["Si", 0.2515, 0.9139, 0.107], ["Si", 0.827, 0.6882, 0.7902], ["N", 0.4556, 0.0748, 0.3554], ["O", 0.5353, 0.4078, 0.568], ["O", 0.9713, 0.1463, 0.4941], ["N", 0.7083, 0.1173, 0.354], ["O", 0.0399, 0.378, 0.1519], ["O", 0.3484, 0.7012, 0.899], ["N", 0.2732, 0.1632, 0.1991], ["Al", 0.0287, 0.4749, 0.2701], ["Si", 0.6701, 0.4819, 0.2618], ["O", 0.0719, 0.4466, 0.9065], ["O", 0.8269, 0.071, 0.9059], ["N", 0.8232, 0.015, 0.1639], ["O", 0.9447, 0.1662, 0.7003], ["O", 0.177, 0.4731, 0.6539], ["N", 0.2458, 0.0385, 0.0119], ["Si", 0.4794, 0.891, 0.7298], ["N", 0.6487, 0.2107, 0.9818], ["Si", 0.1995, 0.5803, 0.2186], ["Al", 0.729, 0.7296, 0.3039], ["Si", 0.1968, 0.1645, 0.084], ["O", 0.718, 0.4507, 0.3853], ["Si", 0.5788, 0.1559, 0.3219], ["O", 0.0651, 0.6106, 0.2228], ["N", 0.5179, 0.9729, 0.6147], ["Al", 0.5114, 0.8859, 0.2145], ["O", 0.2055, 0.2791, 0.011], ["O", 0.9326, 0.4115, 0.3546], ["N", 0.7555, 0.086, 0.5867], ["O", 0.5763, 0.821, 0.7963], ["N", 0.3692, 0.8078, 0.691], ["O", 0.919, 0.5936, 0.8322], ["O", 0.3331, 0.12, 0.8003], ["Si", 0.6476, 0.7798, 0.917], ["O", 0.9222, 0.1741, 0.2895], ["Al", 0.5339, 0.3669, 0.1567], ["Al", 0.8589, 0.9133, 0.898], ["Al", 0.7111, 0.9243, 0.1177], ["Si", 0.3583, 0.0594, 0.9156], ["O", 0.6926, 0.6098, 0.2307], ["N", 0.8088, 0.3238, 0.5434], ["O", 0.6523, 0.834, 0.2285], ["Al", 0.7075, 0.2162, 0.4899], ["Si", 0.1768, 0.9392, 0.3702], ["O", 0.1219, 0.7917, 0.6585], ["Al", 0.1136, 0.9561, 0.9426], ["O", 0.2283, 0.519, 0.0995], ["N", 0.6863, 0.3907, 0.1544], ["Al", 0.3341, 0.7467, 0.3856], ["O", 0.5817, 0.1977, 0.609], ["O", 0.0677, 0.8598, 0.3912], ["O", 0.9504, 0.3934, 0.7506], ["Al", 0.4173, 0.8056, 0.9762], ["Si", 0.9328, 0.4658, 0.8732], ["O", 0.8735, 0.7657, 0.3028], ["Al", 0.9055, 0.077, 0.0496], ["O", 0.7164, 0.6706, 0.8707], ["N", 0.736, 0.8703, 0.9762], ["Si", 0.8962, 0.0768, 0.5861], ["O", 0.839, 0.4206, 0.9553], ["O", 0.4492, 0.146, 0.9803], ["Si", 0.4999, 0.3071, 0.6507], ["O", 0.8727, 0.5539, 0.5051], ["Si", 0.8089, 0.6719, 0.5324], ["O", 0.2104, 0.9254, 0.2354], ["O", 0.4649, 0.3737, 0.031], ["O", 0.6336, 0.0683, 0.789], ["Al", 0.4372, 0.9522, 0.4586], ["N", 0.2837, 0.8902, 0.458], ["O", 0.8744, 0.2281, 0.0668], ["Si", 0.0785, 0.1306, 0.7275], ["Al", 0.5103, 0.2886, 0.9248], ["O", 0.2868, 0.6752, 0.5135], ["O", 0.3707, 0.272, 0.6197], ["O", 0.181, 0.8411, 0.0156], ["Si", 0.108, 0.1572, 0.4875], ["O", 0.1804, 0.4683, 0.3114], ["O", 0.3729, 0.5726, 0.7086], ["O", 0.8761, 0.9718, 0.3904], ["O", 0.7083, 0.7095, 0.4507], ["Si", 0.6272, 0.0707, 0.6491]]}, "structure_after_r2scan": {"lattice_angstrom": [[11.802, -0.159, 0.025], [-0.159, 11.967, 0.229], [0.025, 0.229, 11.549]], "sites_fractional": [["O", 0.454, 0.841, 0.3534], ["O", 0.2882, 0.6787, 0.2616], ["O", 0.5118, 0.317, 0.7814], ["N", 0.5692, 0.9993, 0.1322], ["Al", 0.4914, 0.3944, 0.4197], ["O", 0.7604, 0.256, 0.795], ["Al", 0.1104, 0.3958, 0.753], ["O", 0.964, 0.972, 0.6261], ["Al", 0.9798, 0.2431, 0.17], ["O", 0.3548, 0.4645, 0.4654], ["O", 0.5841, 0.2733, 0.4005], ["O", 0.8979, 0.7795, 0.53], ["Si", 0.5588, 0.1242, 0.0772], ["N", 0.1637, 0.12, 0.6091], ["Al", 0.9762, 0.8329, 0.664], ["O", 0.3772, 0.8631, 0.1152], ["Al", 0.7691, 0.3207, 0.04], ["Al", 0.858, 0.2938, 0.6886], ["Al", 0.2737, 0.198, 0.6842], ["Al", 0.1531, 0.4122, 0.0389], ["Si", 0.3687, 0.6838, 0.7703], ["O", 0.9725, 0.9514, 0.9934], ["Si", 0.8391, 0.4371, 0.4562], ["Si", 0.831, 0.0716, 0.2978], ["O", 0.1426, 0.0674, 0.3854], ["Al", 0.255, 0.3764, 0.3976], ["Si", 0.72, 0.1465, 0.8679], ["O", 0.5385, 0.7539, 0.0214], ["Al", 0.2984, 0.5383, 0.581], ["O", 0.1476, 0.2533, 0.7672], ["O", 0.3737, 0.3008, 0.345], ["Si", 0.3624, 0.1737, 0.299], ["O", 0.7635, 0.663, 0.6728], ["N", 0.887, 0.8132, 0.7931], ["O", 0.5315, 0.2093, 0.192], ["O", 0.1527, 0.278, 0.4344], ["Si", 0.9236, 0.8488, 0.3984], ["Al", 0.2397, 0.7998, 0.5906], ["O", 0.0615, 0.1358, 0.1015], ["O", 0.41, 0.9342, 0.8801], ["O", 0.5345, 0.4572, 0.2766], ["O", 0.0966, 0.0341, 0.8197], ["Si", 0.2493, 0.9147, 0.108], ["Si", 0.8189, 0.6875, 0.7989], ["N", 0.453, 0.0856, 0.3676], ["O", 0.5442, 0.4083, 0.5621], ["O", 0.9686, 0.1513, 0.4948], ["N", 0.7086, 0.1196, 0.3577], ["O", 0.0462, 0.3763, 0.1516], ["O", 0.35, 0.6919, 0.9037], ["N", 0.2745, 0.1548, 0.2005], ["Al", 0.0354, 0.4737, 0.267], ["Si", 0.6812, 0.4831, 0.2521], ["O", 0.0776, 0.4493, 0.9019], ["O", 0.8259, 0.0683, 0.9069], ["N", 0.8227, 0.0163, 0.1673], ["O", 0.9454, 0.1662, 0.7036], ["O", 0.1839, 0.4659, 0.646], ["N", 0.2435, 0.0391, 0.0108], ["Si", 0.4722, 0.8892, 0.7351], ["N", 0.6501, 0.2069, 0.9853], ["Si", 0.2042, 0.584, 0.2106], ["Al", 0.7302, 0.7233, 0.2999], ["Si", 0.199, 0.1638, 0.0831], ["O", 0.7246, 0.4564, 0.3814], ["Si", 0.5797, 0.1579, 0.3282], ["O", 0.0694, 0.6077, 0.2095], ["N", 0.5139, 0.9739, 0.6183], ["Al", 0.5101, 0.8757, 0.2107], ["O", 0.2094, 0.2818, 0.0106], ["O", 0.9398, 0.4232, 0.3636], ["N", 0.7543, 0.0872, 0.5927], ["O", 0.565, 0.8148, 0.8051], ["N", 0.3641, 0.804, 0.6929], ["O", 0.9151, 0.5938, 0.8275], ["O", 0.3363, 0.1214, 0.7949], ["Si", 0.6409, 0.7779, 0.929], ["O", 0.9207, 0.1774, 0.2884], ["Al", 0.541, 0.3673, 0.1532], ["Al", 0.8552, 0.9118, 0.903], ["Al", 0.7095, 0.9261, 0.1235], ["Si", 0.3573, 0.0581, 0.9133], ["O", 0.7087, 0.6095, 0.2159], ["N", 0.8093, 0.3258, 0.5453], ["O", 0.6489, 0.8264, 0.2303], ["Al", 0.7103, 0.2186, 0.4914], ["Si", 0.1693, 0.9388, 0.3728], ["O", 0.1135, 0.7901, 0.6597], ["Al", 0.11, 0.9531, 0.9433], ["O", 0.2362, 0.5215, 0.0932], ["N", 0.6941, 0.387, 0.1517], ["Al", 0.327, 0.7532, 0.3825], ["O", 0.5832, 0.1972, 0.6083], ["O", 0.061, 0.8564, 0.3976], ["O", 0.9558, 0.3946, 0.747], ["Al", 0.4091, 0.8012, 0.9793], ["Si", 0.9379, 0.4678, 0.8678], ["O", 0.8705, 0.7728, 0.303], ["Al", 0.9083, 0.0763, 0.049], ["O", 0.7105, 0.671, 0.8866], ["N", 0.7293, 0.8715, 0.9815], ["Si", 0.8942, 0.0775, 0.5896], ["O", 0.8443, 0.4191, 0.9525], ["O", 0.4494, 0.141, 0.981], ["Si", 0.5039, 0.3054, 0.6446], ["O", 0.8683, 0.556, 0.5176], ["Si", 0.8008, 0.669, 0.5391], ["O", 0.2024, 0.9216, 0.2361], ["O", 0.4698, 0.3688, 0.0269], ["O", 0.6287, 0.0688, 0.7957], ["Al", 0.4314, 0.9554, 0.461], ["N", 0.2777, 0.8915, 0.4594], ["O", 0.8793, 0.226, 0.0598], ["Si", 0.079, 0.1319, 0.7261], ["Al", 0.5137, 0.2843, 0.9234], ["O", 0.2824, 0.6759, 0.5122], ["O", 0.3744, 0.2729, 0.6091], ["O", 0.1823, 0.841, 0.0143], ["Si", 0.1054, 0.1571, 0.4799], ["O", 0.186, 0.4738, 0.3094], ["O", 0.3763, 0.5718, 0.7075], ["O", 0.8736, 0.9737, 0.3968], ["O", 0.7031, 0.6974, 0.4489], ["Si", 0.6238, 0.0703, 0.6527]]}, "run_times": ["r²SCAN and HSE06 on the channel's crystal in our DFT code (4 atoms): 11 s on 16 vCPUs (Intel Xeon).", "melt, quench and vibrations of the glass with PET-MAD, 6 runs (124 atoms): 2,225 to 3,241 s each on 4 vCPUs (AMD EPYC).", "r²SCAN relaxation of the glass in our DFT code, 6 runs (124 atoms): 115 to 308 s each on 16 vCPUs (AMD EPYC, Intel Xeon).", "levels of the glass in our DFT code, once with HSE06 and twice with dielectric-dependent PBE0, 6 runs (124 atoms): 202 to 381 s each on 16 vCPUs (AMD EPYC, Intel Xeon).", "melt and quench of the insulator on the channel with PET-MAD, 10 runs (306 atoms): 886 to 4,164 s each on 16 vCPUs (AMD EPYC, Intel Xeon).", "r²SCAN relaxation of the stack in our DFT code, 10 runs (396 atoms): 277 to 1,438 s each on 16 vCPUs (AMD EPYC, Intel Xeon)."]}